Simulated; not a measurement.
{"property": "formation energy and charge levels of a defect in a 2D semiconductor or insulator", "host": "monolayer SnS₂ (1T)", "formula": "SnS2", "defect": "Ir on a site of Sn", "symbol": "Ir_Sn", "series": ["Atoms on a site of Sn, in monolayer SnS₂, with what is put in changing", "Monolayers with Ir on the site of a cation, with the host changing"], "method": "Plane-wave PAW DFT in our DFT code, on a free-standing monolayer that repeats only in its plane, with no symmetry and no vibrations. r²SCAN+rVV10 made 55 rough relaxations in a cell of 36 sites at one k-point, from different sites, remade bonds, random moves and net spins, and from the lowest neutral shapes among 120 relaxations in a learned potential. The search had no starts from the learned potential PET-MAD. In 3,051 other cases its starts gave a neutral form over 0.1 eV (4% of a typical gap) below the other first starts' in 1.0%, and such a form of another defect in 2.4%. That test covered only neutral states. r²SCAN+rVV10 relaxed the lowest few at each charge in the main cell of 108 sites at Γ, and HSE06, which has no dispersion here, relaxed the lowest few of those, and each charge's shape at the next. r²SCAN+rVV10 also tried HSE06's lowest. rev-vdW-DF2 relaxed only r²SCAN+rVV10's lowest, or failing that HSE06's. Each of these three functionals has its own lattice, which is held. Forces were brought under 0.025 eV/Å. The charges from −2 to +2 were tried. The screened hybrid is a single point on HSE06's structure. It is r²SCAN with a share of exact exchange that follows the sheet's calculated screening, from 13% at short range to 100% at long range. Spin–orbit coupling is only in the values that name it, which are single points with any moment along the normal. Each listed charge's lowest state in the main cell was tested by our DFT code's search for lower electronic states. A charged cell is corrected to a lone defect by our own form of the dielectric-slab correction (after Komsa and others, Phys. Rev. X 4, 031044), with r²SCAN+rVV10's static polarisabilities and the far atoms' potentials.", "lab_check_and_known_error": "This kind missed its lab check for levels, sites and ionisation energies, and passed it for the type of doping. The levels were measured by tunnelling in Mo and W dichalcogenides on substrates, while these sheets are free, and are themselves uncertain by 0.1 to 0.35 eV. With spin–orbit shifts added, HSE06's one-electron levels missed 21 measured depths by 0.30 eV on average (14% of the gap, against a mark of 10%), mostly by being shallower, and ordered 87% of clearly different pairs rightly. Its charge transition levels missed 12 by 0.29 eV (15%), the screened hybrid's by 0.27 (14%), and both ordered only 55% rightly. HSE06 had the measured type of doping in 24 of 26 cases, and the site, shape or spin in 10 of 14, some of them measured on thicker crystals, and two hosts' ionisation energies missed by 3% on average. Before doubtful measurements were set aside those were 25 of 29, 10 of 15 and, for three hosts, 6%. No formation energy was checked against a measurement. In r²SCAN+rVV10, and mostly in Mo and W dichalcogenides, a cell about twice as large moved formation energies and levels by 0.02 eV on average (under 1% of the mean energy or gap), though a shallow carrier's can move by 0.2. In that functional VASP repeated 49 formation energies to 0.02 eV on average (0.7% of their mean size), and 99 levels to under 0.01 eV (0.3% of the gap). In 59 cases from across this kind, a search with three times the starts found an HSE06 state that was over 0.1 eV lower (4% of a typical gap) at 10 of 195 charges, by up to 0.85 eV, though at none in a Mo or W dichalcogenide.", "definitions": "A defect counts as named while its guests stay near their sites and no other atom leaves its own by most of a bond. Other defects of the same atoms, such as swaps, weren't searched in full. Charge transition levels are thermodynamic, between the lowest shapes and spins found at each charge, and include the weakly screened energy of charging a sheet in vacuum. Of the band gaps, only the screened hybrid's and G₀W₀'s have that energy too, so a level just beyond another method's edge (a negative depth) can be inside a free sheet's gap. The screened hybrid's depths can be a few tenths of an eV too large, as its gap is mostly wider than G₀W₀'s and lacks spin–orbit coupling. A substrate or a dielectric would narrow the gap, and make donors and acceptors shallower. A carrier spreads over the cell if its mean weight on the outer half of the atoms is over 60% of that on all. A charge that is only such a carrier isn't counted, and a method that doesn't hold a charge has no value for its levels. A defect that is positive at mid-gap acts as a donor, and one that is negative as an acceptor, while a neutral one may still be a deep trap. There two charges are given where a level lies within 0.1 eV, and a neutral defect's spread carrier counts as given up. The screening length is 2π times the in-plane polarisability. One-electron levels are Kohn–Sham eigenvalues above that method's valence band, aligned by the far atoms with no charge correction. They're among the ten bands on either side of the last filled one, less those that spread over the cell. Without spin or spin–orbit coupling each holds two electrons. HSE06's solid reservoirs have r²SCAN+rVV10's cells, which are scaled to its own minimum unless they hold layers, chains or molecules. In a limit that is rich in one of the host's elements, the monolayer sets the other's, and no further compound is considered. A method in which the monolayer is unstable against its elements has no such limits. Heights count from the bent sheet, and nearest atoms are in Å from the defect's middle, with z along the normal. Moments are Hirshfeld's. A small v is a vacancy.", "notes": ["HSE06 suits metals poorly, so its formation energies that rest on metallic Ir are less sure, though the levels don't rest on that. In HSE06, r²SCAN+rVV10 and rev-vdW-DF2 that metal has a cohesion of about 6.4, 7.6 and 7.7 eV an atom.", "At the charge -2, r²SCAN+rVV10 didn't hold a further electron at the defect.", "In the screened hybrid the charge +2 isn't listed as stable, since it's the lowest only at Fermi levels where the perfect sheet itself traps carriers, or within 0.05 eV of those."], "host_values": {"lattice_constants_Å": {"HSE06": [3.66], "r²SCAN+rVV10": [3.655], "rev-vdW-DF2": [3.683]}, "bonds_in_HSE06_Å": {"Sn–S": [2.56]}, "band_gap_eV": {"HSE06": 2.52, "screened hybrid": 3.58, "r²SCAN+rVV10": 1.95, "rev-vdW-DF2": 1.48, "r²SCAN+rVV10 with spin–orbit coupling": 1.96, "G₀W₀ from r²SCAN, on HSE06's structure": 3.38}, "valence_band_from_the_vacuum_eV": {"HSE06": -7.44, "screened hybrid": -8.03, "r²SCAN+rVV10": -7.11, "rev-vdW-DF2": -6.95, "r²SCAN+rVV10 with spin–orbit coupling": -7.11}, "static_screening_length_in_r²SCAN+rVV10_Å": 46.2, "carriers_trapped_by_the_perfect_sheet": {"about": "In the same cells and methods, the sheet with no defect was searched for a pair of holes or of electrons that traps itself, from joined atoms and broken bonds, and in HSE06 for a single carrier, from a few distortions. A positive depth means that they are lower trapped than in the band, and a negative one that the state is metastable. No barrier to trapping was calculated, and none of this was checked against a measurement.", "states": [{"carriers": "two holes", "structure_in_HSE06": "Of the host's atoms, these have drawn together: S–S from 3.66 to 2.11 Å. Of the host's atoms, these have drawn apart: S–Sn from 2.56 to 3.73 Å and S–Sn from 2.56 to 3.74 Å. The sheet bends by 0.2 Å across the cell.", "transition": "(+2/0)", "above_the_valence_band_eV": {"HSE06": 0.08, "screened hybrid": 0.51, "r²SCAN+rVV10": -0.37}}]}, "formation_energy_eV_per_formula_unit": {"HSE06": -1.36, "r²SCAN+rVV10": -1.38, "rev-vdW-DF2": -1.11}}, "formation_energy_when_neutral_eV": {"from fcc Ir and α-Sn": {"HSE06": 0.16, "r²SCAN+rVV10": 0.47, "rev-vdW-DF2": 0.19}, "on the two limits": "They are lower bounds, since a guest's own compounds with the host's elements may form first, which can raise them by several eV.", "Sn-rich, with Ir from fcc Ir": {"HSE06": 0.16, "r²SCAN+rVV10": 0.47, "rev-vdW-DF2": 0.19}, "S-rich, with Ir from fcc Ir": {"HSE06": -1.2, "r²SCAN+rVV10": -0.91, "rev-vdW-DF2": -0.92}}, "charge_with_the_Fermi_level_at_mid_gap": {"HSE06": "-1", "screened hybrid": "-1", "r²SCAN+rVV10": "-1", "rev-vdW-DF2": "-1"}, "charges_stable_within_the_gap": {"HSE06": [1, 0, -1], "screened hybrid": [1, 0, -1]}, "charge_transition_levels": [{"transition": "(+2/+1)", "from_the_vacuum_eV": {"HSE06": -7.71, "screened hybrid": -7.75, "r²SCAN+rVV10": -7.62, "rev-vdW-DF2": -7.61, "r²SCAN+rVV10 with spin–orbit coupling": -7.6}, "above_the_valence_band_eV": {"HSE06": -0.27, "screened hybrid": 0.28, "r²SCAN+rVV10": -0.51, "rev-vdW-DF2": -0.67, "r²SCAN+rVV10 with spin–orbit coupling": -0.49}, "below_the_conduction_band_eV": {"HSE06": 2.79, "screened hybrid": 3.3, "r²SCAN+rVV10": 2.46, "rev-vdW-DF2": 2.15, "r²SCAN+rVV10 with spin–orbit coupling": 2.44}, "notes_on_the_results": {"caution": ["In HSE06 and the screened hybrid the perfect sheet's own level for trapped holes is deeper than this one or within 0.2 eV of it, so in this step the defect holds them little better, if at all."]}}, {"transition": "(+1/0)", "from_the_vacuum_eV": {"HSE06": -6.76, "screened hybrid": -7.02, "r²SCAN+rVV10": -7.17, "rev-vdW-DF2": -7.01, "r²SCAN+rVV10 with spin–orbit coupling": -7.21}, "above_the_valence_band_eV": {"HSE06": 0.68, "screened hybrid": 1.0, "r²SCAN+rVV10": -0.05, "rev-vdW-DF2": -0.06, "r²SCAN+rVV10 with spin–orbit coupling": -0.09}, "below_the_conduction_band_eV": {"HSE06": 1.84, "screened hybrid": 2.58, "r²SCAN+rVV10": 2.01, "rev-vdW-DF2": 1.55, "r²SCAN+rVV10 with spin–orbit coupling": 2.05}}, {"transition": "(0/-1)", "from_the_vacuum_eV": {"HSE06": -6.46, "screened hybrid": -6.48, "r²SCAN+rVV10": -6.31, "rev-vdW-DF2": -6.33, "r²SCAN+rVV10 with spin–orbit coupling": -6.27}, "above_the_valence_band_eV": {"HSE06": 0.99, "screened hybrid": 1.55, "r²SCAN+rVV10": 0.8, "rev-vdW-DF2": 0.62, "r²SCAN+rVV10 with spin–orbit coupling": 0.84}, "below_the_conduction_band_eV": {"HSE06": 1.54, "screened hybrid": 2.04, "r²SCAN+rVV10": 1.15, "rev-vdW-DF2": 0.86, "r²SCAN+rVV10 with spin–orbit coupling": 1.11}}], "agreement_of_the_methods": "HSE06, r²SCAN+rVV10 and rev-vdW-DF2 agree on the sign of the formation energy from the elements, and span 0.31 eV, or 66% of the largest. HSE06, screened hybrid, r²SCAN+rVV10 and rev-vdW-DF2 agree on its charge at mid-gap. From the vacuum, the 4 functionals' (+2/+1) levels span 0.14 eV, or 6% of HSE06's gap. From the vacuum, the 4 functionals' (+1/0) levels span 0.41 eV, or 16% of HSE06's gap. From the vacuum, the 4 functionals' (0/-1) levels span 0.17 eV, or 7% of HSE06's gap.", "states": [{"charge": 2, "method": "HSE06", "net_spin_μB": 1, "structure": "One Ir lies 0.09 Å along the normal and 0.05 Å sideways from a site of Sn, with 6 S at 2.30 (×2), 2.37 (×2), 2.38 and 2.40 Å. Of the host's atoms, these have drawn together: S–S from 3.66 to 2.04 Å. Of the host's atoms, these have drawn apart: S–Sn from 2.56 to 3.67 Å (×2). The sheet bends by 0.1 Å across the cell.", "largest_moments_μB": ["Ir 0.44", "S 0.17", "S 0.16"], "Bader_charges_e": ["Ir +0.67"], "one_electron_levels_in_the_gap_eV": {"HSE06": ["1.09: down, empty, 57% on S, 37% on Ir, 6% on Sn"], "r²SCAN+rVV10 with spin–orbit coupling": ["0.09: filled", "0.51: empty", "1.89: empty"]}, "charge_correction_eV": 2.4, "nearest_atoms": ["Ir 0.00 0.00 0.12", "S 0.50 -1.46 -1.68", "S 1.52 0.31 -1.67", "S -1.63 -1.05 1.36", "S 0.10 1.93 1.37", "S -1.70 0.99 -1.18", "S 1.81 -1.05 1.30", "Sn -3.66 0.01 0.12", "Sn -1.84 3.16 0.14", "Sn 3.76 -0.16 -0.08", "Sn 2.02 -3.18 -0.09", "Sn 1.89 3.40 0.26", "Sn -2.00 -3.34 0.24"], "next_states_found": [{"higher_by_eV": {"HSE06": 1.13}, "net_spin_μB": 3, "structure": "One Ir lies 0.28 Å along the normal from a site of Sn, with 6 S at 2.28 (×3) and 2.43 (×3) Å."}, {"higher_by_eV": {"HSE06": 1.15}, "net_spin_μB": 1, "structure": "One Ir lies 0.20 Å along the normal from a site of Sn, with 6 S at 2.28 (×3), 2.41 (×2) and 2.44 Å. Its moments are opposed (a broken-symmetry state), so this isn't a true gap between multiplets."}]}, {"charge": 1, "method": "HSE06", "net_spin_μB": 0, "structure": "One Ir lies on a site of Sn, with 6 S at 2.36 (×5) and 2.38 Å. Of the host's atoms, these have drawn together: S–S from 3.66 to 2.05 Å. Of the host's atoms, these have drawn apart: S–Sn from 2.56 to 3.71 Å (×2).", "Bader_charges_e": ["Ir +0.57"], "one_electron_levels_in_the_gap_eV": {"HSE06": ["0.03: filled, 91% on S, 7% on Sn", "0.13 (×2): filled, 71% on S, 21% on Ir, 8% on Sn", "0.30: filled, 63% on S, 32% on Ir, 5% on Sn"], "r²SCAN+rVV10 with spin–orbit coupling": ["0.02 (×2): filled", "0.11 (×2): filled", "0.18 (×2): filled", "0.47 (×2): filled"]}, "charge_correction_eV": 0.6, "nearest_atoms": ["Ir 0.00 0.00 -0.02", "S -1.72 1.00 -1.28", "S 1.76 -1.02 1.22", "S -1.64 -0.98 1.37", "S 0.03 1.91 1.37", "S 0.53 -1.49 -1.77", "S 1.56 0.29 -1.77", "Sn -1.84 3.14 0.08", "Sn -3.64 0.02 0.08", "Sn 3.72 -0.15 -0.14", "Sn 1.99 -3.14 -0.14", "Sn 1.78 3.35 0.31", "Sn -2.01 -3.22 0.31"], "next_states_found": [{"higher_by_eV": {"HSE06": 0.67}, "net_spin_μB": 2, "structure": "One Ir lies 0.18 Å along the normal from a site of Sn, with 6 S at 2.29 (×2), 2.35, 2.38, 2.40 and 2.45 Å."}, {"higher_by_eV": {"HSE06": 0.78}, "net_spin_μB": 0, "structure": "One Ir lies 0.27 Å along the normal from a site of Sn, with 6 S at 2.26 (×2), 2.31 and 2.43 (×3) Å."}]}, {"charge": 0, "method": "HSE06", "net_spin_μB": 1, "structure": "One Ir lies 0.10 Å along the normal from a site of Sn, with 6 S at 2.34 (×3) and 2.40 (×3) Å.", "largest_moments_μB": ["Ir 0.50", "S 0.09", "S 0.08", "S 0.08"], "Bader_charges_e": ["Ir +0.75"], "one_electron_levels_in_the_gap_eV": {"HSE06": ["0.12 (×2): down, filled, 79% on S, 13% on Ir, 8% on Sn", "1.00: down, empty, 53% on S, 41% on Ir, 6% on Sn"], "r²SCAN+rVV10 with spin–orbit coupling": ["0.07 (×2): filled", "0.09: filled", "0.20: filled", "0.45: empty"]}, "nearest_atoms": ["Ir 0.00 0.00 -0.11", "S 0.00 1.94 1.31", "S 1.68 -0.97 1.30", "S -1.68 -0.97 1.31", "S 0.00 -1.98 -1.36", "S 1.72 0.99 -1.36", "S -1.72 0.99 -1.36", "Sn -1.82 3.17 0.00", "Sn -3.65 -0.01 0.00", "Sn 3.65 -0.01 0.00", "Sn 1.82 3.17 0.00", "Sn 1.84 -3.16 0.00", "Sn -1.84 -3.16 0.00"], "next_states_found": [{"higher_by_eV": {"HSE06": 1.48}, "net_spin_μB": 1, "structure": "One Ir lies on a site of Sn, with 6 S at 2.36 (×5) and 2.39 Å. Of the host's atoms, these have drawn together: S–S from 3.66 to 2.06 Å. Of the host's atoms, these have drawn apart: S–Sn from 2.56 to 3.67 Å and S–Sn from 2.56 to 3.68 Å."}]}, {"charge": -1, "method": "HSE06", "net_spin_μB": 0, "structure": "One Ir lies on a site of Sn, with 6 S at 2.37 Å.", "Bader_charges_e": ["Ir +0.65"], "one_electron_levels_in_the_gap_eV": {"HSE06": ["0.07 (×4): filled, 92% on S, 6% on Sn", "0.29 (×2): filled, 68% on S, 22% on Ir, 9% on Sn", "0.41: filled, 58% on S, 36% on Ir, 6% on Sn"], "r²SCAN+rVV10 with spin–orbit coupling": ["0.05 (×6): filled", "0.07 (×2): filled", "0.11 (×2): filled", "0.27 (×2): filled", "0.32 (×2): filled", "0.62 (×2): filled"]}, "charge_correction_eV": 0.61, "nearest_atoms": ["Ir 0.00 0.00 0.00", "S 0.00 1.96 1.34", "S 1.69 -0.98 1.34", "S -1.69 -0.98 1.34", "S 0.00 -1.96 -1.34", "S 1.69 0.98 -1.35", "S -1.70 0.98 -1.34", "Sn -1.81 3.13 0.00", "Sn 1.81 3.13 0.00", "Sn -3.61 0.00 0.00", "Sn 1.81 -3.13 0.00", "Sn 3.62 0.00 0.00", "Sn -1.81 -3.13 0.00"]}], "run_times": ["r²SCAN+rVV10 single point in our DFT code (36 atoms): 12 s on 4 vCPUs (AMD EPYC).", "r²SCAN+rVV10 rough relaxations of the search, up to eight in turn, in our DFT code, 15 runs (36 atoms): 50 to 1,090 s each on 4 vCPUs (AMD EPYC 9755).", "relaxations with a learned potential, and not DFT (36 atoms): 5 s on one shared H100.", "r²SCAN+rVV10 single point in our DFT code, 6 runs (108 atoms): 35 to 206 s each on 16 vCPUs (AMD EPYC, AMD EPYC 9755, Intel Xeon Platinum 8488C).", "r²SCAN+rVV10 relaxation in our DFT code, 10 runs (108 atoms): 138 to 908 s each on 16 vCPUs (AMD EPYC 9755).", "HSE06 single point in our DFT code (108 atoms): 14 s on one H100.", "HSE06 relaxation in our DFT code, 10 runs (108 atoms): 12 to 34 s each on one H100.", "HSE06 search for a lower electronic state in our DFT code, 4 runs (108 atoms): 29 to 36 s each on one H100.", "r²SCAN+rVV10 search for a lower electronic state in our DFT code, 4 runs (108 atoms): 383 to 451 s each on 16 vCPUs (AMD EPYC 9755).", "screened hybrid single point in our DFT code (108 atoms): 28 s on one H200.", "screened hybrid single point with a search for a lower electronic state in our DFT code, 4 runs (108 atoms): 56 to 133 s each on one H100.", "rev-vdW-DF2 single point in our DFT code (108 atoms): 23 s on 16 vCPUs (AMD EPYC).", "rev-vdW-DF2 relaxation with a search for a lower electronic state in our DFT code, 4 runs (108 atoms): 127 to 421 s each on 16 vCPUs (AMD EPYC 9755).", "r²SCAN+rVV10 spin–orbit single point in our DFT code (108 atoms): 14 s on one H200.", "r²SCAN+rVV10 spin–orbit single point with a search for a lower electronic state in our DFT code, 4 runs (108 atoms): 19 to 38 s each on one H100."]}